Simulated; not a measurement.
{"material": "amorphous Hf₆₅Si₁₉Ba₁₆ oxide", "family": "amorphous high-κ oxides", "design": {"base": "Hf", "second": "Ba", "second_percent": 16, "third": "Si", "third_percent": 19, "fourth": null, "fourth_percent": 0, "nitrogen": 0}, "nominal_atomic_percent": {"Ba": 5.63, "Hf": 22.89, "O": 64.79, "Si": 6.69}, "method": "One cell of this glass, which learned potentials quenched from the melt and DFT then relaxed. One cell's values scatter about the glass's. Springs kept the hot anions from pairing. So fast a quench leaves more disorder than a real glass has, and the composition may really crystallise or unmix. VASP then calculated the cells in r²SCAN+rVV10 at one k-point, without spin. A cell counts as relaxed if no force is over 0.15 eV/Å. A learned potential proposes how the ions follow a strain or a field, and directions in which it slides are pinned. That can leave one cell's modulus a fifth too high. The moduli are Voigt's averages, an upper bound. Neighbours are counted within 1.32 times the cation's usual distance to its three nearest anions, and their means are over the cations. The mean bond length averages each kind of bond's median. The formation energy is from the elements' crystals and molecules, whose runs had their own cutoff and k-meshes, with no correction. The electrons' responses are plain r²SCAN's. The spectrum is of independent electrons on a finer mesh, with the empty bands raised by HSE06's shift. Tauc's line is fitted where α is 30,000 to 200,000 per cm, and no gap is given where it ends well below the cells' lowest transitions. The index is at 633 nm, from ε∞ in a finite field, with that spectrum's dispersion.", "check_against_measurements": {"summary": "Against measurements on dense films and bulk glasses of oxides and oxynitrides, this method's mean error, and its root-mean-square error in a change, were: density 1% low and 5% (45 cases); Young's modulus 18% low and 21% (29 cases); index 1% high and 3% (34 cases); dielectric constant κ 3% low and 37% (76 cases); Tauc gap 13% low and 23% (31 cases, and 1 with no value). Over amorphous materials of all sorts, they were 1% high and 2% for 50 bond lengths, and 1% high and 13% for 53 coordination numbers. No formation energy or thermal conductivity was compared.", "properties": {"density": {"bar": "met", "least_change_taken_as_resolved": "12%"}, "Young's modulus": {"bar": "missed, with an error in a change of 21% (23% among films), against a bar of 11% and 64% for predicting no change", "least_change_taken_as_resolved": "26%"}, "refractive index": {"bar": "missed, with an error in a change of 4.1% among films, against a bar of 3.5% and 19% for predicting no change", "least_change_taken_as_resolved": "7%"}, "dielectric constant κ": {"bar": "missed, with an error in a change of 37% (45% among films), against a bar of 15% and 90% for predicting no change", "least_change_taken_as_resolved": "57%"}, "Tauc gap": {"bar": "missed, with an error in a change of 23%, against a bar of 9% and 39% for predicting no change", "least_change_taken_as_resolved": "26%"}, "mean bond length": {"bar": "missed, with an error in a change of 2.7% among films, against a bar of 2% and 22% for predicting no change", "least_change_taken_as_resolved": "4%"}, "mean coordination number": {"bar": "missed, with an error in a change of 13% (15% among films), against a bar of 10% and 69% for predicting no change", "least_change_taken_as_resolved": "17%"}}}, "atoms_in_the_cell": {"Ba": 6, "Hf": 23, "O": 66, "Si": 7}, "density_g_per_cm3": 7.054, "youngs_modulus_gpa": 87.627, "mean_coordination": 5.917, "mean_bond_length_angstrom": 2.191, "formation_energy_ev_per_atom": -3.511, "static_dielectric_constant": 14.33, "refractive_index": 1.889, "tauc_gap_ev": 5.827, "bulk_modulus_gpa": 73.664, "shear_modulus_gpa": 33.657, "electronic_dielectric_constant": 3.483, "hse06_gap_between_levels_at_gamma_ev": 5.389, "failures": [], "structure_from_the_learned_potential": {"cubic_cell_side_angstrom": 11.367, "positions_angstrom": {"Ba": [[7.226, 10.901, 1.685], [10.209, 9.122, 5.726], [7.761, 0.29, 8.639], [3.737, 2.956, 10.605], [5.739, 7.835, 9.611], [0.47, 0.684, 7.732]], "Hf": [[4.743, 8.345, 2.98], [6.438, 5.259, 2.017], [6.21, 3.988, 8.012], [0.924, 6.15, 3.907], [4.034, 1.698, 7.019], [1.242, 5.62, 7.478], [1.661, 6.525, 11.165], [2.889, 9.163, 6.947], [11.04, 4.013, 9.739], [6.461, 8.415, 5.894], [7.667, 3.872, 10.825], [10.419, 1.651, 0.298], [9.306, 1.27, 5.303], [6.773, 3.872, 5.067], [1.493, 3.599, 1.855], [8.703, 6.237, 8.197], [5.95, 0.078, 4.959], [11.261, 9.603, 0.875], [9.899, 4.28, 6.058], [10.065, 6.328, 1.273], [3.971, 6.431, 5.641], [3.385, 9.621, 0.385], [1.933, 9.654, 3.997]], "O": [[10.955, 0.776, 4.437], [2.882, 6.225, 3.918], [7.518, 5.515, 3.85], [7.826, 0.505, 4.212], [4.365, 3.365, 8.175], [6.151, 2.214, 6.137], [7.996, 4.389, 6.98], [5.22, 9.407, 1.226], [10.278, 7.686, 7.896], [2.097, 2.251, 6.383], [0.679, 8.075, 4.13], [2.868, 0.936, 8.625], [1.495, 10.327, 0.118], [8.265, 5.407, 1.06], [1.492, 3.682, 3.984], [5.867, 9.743, 3.912], [5.691, 3.718, 3.279], [7.428, 7.562, 7.411], [5.248, 1.125, 3.228], [1.523, 10.175, 5.879], [5.269, 0.639, 8.453], [9.427, 11.341, 6.752], [10.461, 2.024, 9.704], [10.634, 5.055, 7.885], [10.559, 8.988, 10.115], [10.401, 2.513, 6.61], [5.415, 6.828, 1.809], [6.742, 10.278, 6.427], [0.545, 7.616, 1.061], [9.374, 8.306, 0.848], [4.734, 7.904, 6.966], [5.513, 5.004, 6.159], [9.841, 6.641, 3.287], [11.086, 5.58, 11.058], [5.482, 7.141, 4.516], [6.915, 2.712, 9.404], [9.967, 11.122, 0.529], [3.391, 2.79, 2.077], [0.116, 10.358, 2.727], [8.021, 8.141, 4.511], [8.702, 3.243, 4.721], [1.548, 4.392, 9.02], [2.703, 4.737, 6.199], [5.933, 4.137, 0.468], [8.539, 7.223, 9.97], [0.261, 5.356, 5.615], [3.197, 7.819, 10.944], [1.015, 7.007, 9.229], [0.216, 5.151, 2.261], [3.859, 2.813, 4.744], [2.458, 4.94, 0.637], [0.272, 1.728, 2.082], [6.648, 5.439, 9.218], [9.181, 6.266, 5.793], [2.92, 9.032, 2.286], [7.836, 9.711, 10.438], [4.143, 11.308, 10.803], [8.682, 2.492, 0.545], [3.473, 8.724, 4.879], [2.079, 0.302, 3.514], [0.596, 3.079, 0.084], [1.025, 9.38, 8.183], [4.191, 11.365, 5.988], [3.785, 9.757, 8.718], [9.089, 4.627, 9.672], [2.289, 7.212, 6.808]], "Si": [[0.066, 8.301, 8.843], [4.482, 2.523, 3.234], [8.964, 8.608, 10.629], [8.6, 6.655, 4.337], [2.405, 3.386, 5.282], [0.543, 0.553, 3.171], [4.028, 11.29, 9.189]]}}, "structure_relaxed_by_dft": {"cubic_cell_side_angstrom": 11.332, "positions_angstrom": {"Ba": [[7.162, 10.967, 1.667], [10.175, 9.087, 5.683], [7.771, 0.304, 8.638], [3.709, 2.947, 10.565], [5.738, 7.833, 9.608], [0.465, 0.657, 7.707]], "Hf": [[4.731, 8.315, 2.959], [6.406, 5.219, 2.01], [6.183, 4.004, 7.993], [0.9, 6.133, 3.856], [4.016, 1.686, 6.994], [1.236, 5.638, 7.439], [1.659, 6.495, 11.134], [2.934, 9.206, 6.925], [11.007, 3.987, 9.683], [6.447, 8.391, 5.869], [7.629, 3.876, 10.786], [10.38, 1.633, 0.284], [9.272, 1.269, 5.298], [6.747, 3.862, 5.057], [1.481, 3.57, 1.834], [8.709, 6.227, 8.161], [5.937, 0.073, 4.983], [11.232, 9.571, 0.892], [9.878, 4.265, 6.029], [10.031, 6.301, 1.243], [3.936, 6.441, 5.609], [3.382, 9.602, 0.366], [1.931, 9.625, 3.981]], "O": [[10.931, 0.814, 4.433], [2.868, 6.21, 3.874], [7.484, 5.481, 3.838], [7.798, 0.486, 4.205], [4.338, 3.354, 8.123], [6.099, 2.156, 6.083], [7.957, 4.376, 6.948], [5.216, 9.379, 1.213], [10.283, 7.678, 7.854], [2.069, 2.251, 6.376], [0.671, 8.055, 4.104], [2.862, 0.932, 8.615], [1.49, 10.313, 0.122], [8.218, 5.387, 1.04], [1.473, 3.673, 3.964], [5.838, 9.705, 3.93], [5.666, 3.68, 3.277], [7.411, 7.532, 7.387], [5.217, 1.087, 3.235], [1.501, 10.141, 5.854], [5.27, 0.656, 8.435], [9.398, 11.287, 6.728], [10.424, 1.99, 9.652], [10.603, 5.054, 7.845], [10.54, 8.975, 10.087], [10.337, 2.502, 6.631], [5.4, 6.799, 1.779], [6.743, 10.251, 6.438], [0.537, 7.579, 1.075], [9.348, 8.283, 0.852], [4.728, 7.911, 6.941], [5.488, 4.996, 6.142], [9.824, 6.577, 3.274], [11.047, 5.554, 11.003], [5.47, 7.108, 4.493], [6.901, 2.707, 9.355], [9.924, 11.072, 0.528], [3.371, 2.761, 2.072], [0.124, 10.336, 2.742], [8.002, 8.111, 4.475], [8.676, 3.231, 4.703], [1.551, 4.399, 8.978], [2.687, 4.738, 6.168], [5.898, 4.059, 0.491], [8.544, 7.197, 9.938], [0.258, 5.354, 5.576], [3.189, 7.783, 10.919], [1.019, 6.996, 9.212], [0.212, 5.121, 2.217], [3.833, 2.782, 4.745], [2.46, 4.908, 0.63], [0.269, 1.718, 2.063], [6.606, 5.414, 9.251], [9.147, 6.246, 5.786], [2.916, 9.02, 2.259], [7.802, 9.681, 10.401], [4.151, 0.004, 10.814], [8.641, 2.478, 0.532], [3.459, 8.663, 4.852], [2.094, 0.321, 3.51], [0.586, 3.059, 0.057], [1.076, 9.379, 8.188], [4.143, 11.229, 6.039], [3.803, 9.732, 8.764], [9.061, 4.602, 9.617], [2.295, 7.227, 6.798]], "Si": [[0.096, 8.301, 8.818], [4.458, 2.491, 3.229], [8.945, 8.592, 10.601], [8.575, 6.62, 4.317], [2.379, 3.378, 5.267], [0.556, 0.568, 3.174], [4.04, 11.278, 9.197]]}}, "run_times": ["melt and quench on the learned potential PET-MAD-S 1.6 (with VASP's single points, to correct its pressure), 6 runs (99 to 102 atoms): 6,385 to 8,451 s each on 4 vCPUs (AMD EPYC).", "r²SCAN+rVV10 relaxation in VASP, 6 runs (99 to 102 atoms): 330 to 968 s each on 16 vCPUs (AMD EPYC, Intel Xeon).", "r²SCAN response to a field in VASP, 4 runs (99 to 102 atoms): 1,088 to 2,795 s each on 16 vCPUs (AMD EPYC, Intel Xeon).", "r²SCAN+rVV10 force constants in VASP, 4 runs (99 to 102 atoms): 605 to 916 s each on 16 vCPUs (AMD EPYC, Intel Xeon).", "r²SCAN+rVV10 elastic constants in VASP, 6 runs (99 to 102 atoms): 992 to 1,890 s each on 16 vCPUs (AMD EPYC, Intel Xeon).", "HSE06 levels in VASP, 4 runs (99 to 102 atoms): 275 to 429 s each on 16 vCPUs (AMD EPYC, Intel Xeon).", "r²SCAN optical spectrum in VASP, 4 runs (99 to 102 atoms): 798 to 1,214 s each on 16 vCPUs (AMD EPYC)."]}